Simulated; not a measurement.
{"formula": "CoPt6Cu", "space_group": "P4/mmm", "property": "orbital make-up of the electronic states", "method": {"name": "r²SCAN, with Löwdin's projections of the states", "program": "our DFT code", "known_error": "In our tests on 61 crystals, our DFT code and VASP agreed within 0.05 eV on a centre and 1 point on a share nine times in ten, but another choice of orbitals often changes a share by 10 to 60% of itself, and typically moves a centre by 0.1 eV, or by 0.3 for an early metal's d and 0.7 for a metal's p."}, "notes": ["Our DFT code projects the states on free atoms' orbitals, made orthogonal by Löwdin's method, and our own script averages over energy, so counts and shares are approximate.", "A shell's centre is the mean energy of the middle 80% of its filled states, over all its element's atoms, and its marks are the means around their 10% and 90% points. Its count includes its share of the bonds, so a formally empty shell has one too.", "Energies are from the Fermi level, and states are counted down to −12 eV. A shell may have gaps between its marks, so its centre is a mean and needn't be a level. Weight in a distant band can pull a mark far out, and the centre too.", "Densities of states are of both spins, and are converged to about 5%, except beside narrow peaks and in dips. Those at the Fermi level are averaged over about 0.1 eV, so beside a steep edge they take in its tail.", "The rest of the states lies in shells that aren't named, such as most elements' outer s, or in no orbital, as between the atoms. Most metals' empty p shells aren't projected on, so their neighbours' counts and shares take in part of that weight.", "These states are calculated without spin–orbit coupling, which would split Pt 5d.", "The remaining notes are on the crystal's structure and ground state.", "r²SCAN can give a metal moments that are too large, or that the real one lacks, and can choose the wrong order."], "values": {"filled_shells": {"Co 3d": {"electrons_per_atom": 7.5, "centre_eV": -2.93, "lower_mark_eV": -5.3, "upper_mark_eV": -0.8}, "Pt 5d": {"electrons_per_atom": 9.0, "centre_eV": -3.56, "lower_mark_eV": -6.1, "upper_mark_eV": -0.9}, "Cu 3d": {"electrons_per_atom": 9.7, "centre_eV": -2.33, "lower_mark_eV": -4.2, "upper_mark_eV": -1.0}}, "states_at_the_fermi_level_per_eV_per_atom": 0.76, "mean_states_per_eV_per_atom_in_ranges_from_the_fermi_level": {"−1.5 to 0 eV": 1.24, "−0.3 to 0 eV": 0.69, "0 to 0.3 eV": 0.93, "0 to 1.5 eV": 0.62}, "shares_at_the_fermi_level_percent": {"Pt 5d": 77, "Co 3d": 8, "Cu 3d": 3, "the rest": 12}, "states_at_the_fermi_level_per_eV_per_atom_of_its_element": {"Co 3d": 0.48, "Pt 5d": 0.78, "Cu 3d": 0.19}}, "structure": {"cell": {"a": 3.864, "c": 7.743}, "sites": [["Co", "1a", 0, 0, 0], ["Pt", "1c", 0.5, 0.5, 0], ["Pt", "1d", 0.5, 0.5, 0.5], ["Pt", "4i", 0, 0.5, 0.2494], ["Cu", "1b", 0, 0, 0.5]], "relaxed_in": "r²SCAN", "starting_structure": "a calculated one from the Alexandria database"}, "ground_state": {"method": "r²SCAN", "program": "our DFT code", "energy_above_hull_meV_per_atom": 0, "magnetic_order": "antiferromagnetic"}, "notes_on_the_results": {"notes": ["Within 1.5 eV of the Fermi level the density of states, per eV and atom and averaged over about 0.1 eV, is highest (1.71) at −1.10 eV. Within 1.5 eV of the Fermi level it is lowest (0.23) at the upper end of that range."]}, "run_times": {"this_property": ["Our DFT code, r²SCAN single point with density of states (16 atoms, 225 k-points, 1,377-point k-mesh for the density of states, spin-polarised): 65 s on 16 vCPUs (AMD EPYC)."]}}